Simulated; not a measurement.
{"formula": "Li4Fe3GaO8", "space_group": "R-3m", "property": "magnetic ground state among collinear orders", "method": {"name": "r²SCAN+U (U = 2.5 eV on Fe)", "program": "dft", "known_error": "On oxides and halides with a U in our tests, it told rightly whether a magnet has a net moment or is an antiferromagnet in 158 of 184, missed measured ordered moments by 0.3 μB on average, and gave an order to 10 of 11 that really have none. Its competing phases and elements may have used any of our builds. Put on one zero, their energies agreed within 0.13 meV per atom in nine of ten, but about one magnetic run in fifty ended in another state."}, "notes": ["The moments are spins alone, and a site's is that within a sphere whose radius is about 0.4 of its atom's shortest bond.", "A label such as O1 counts that element's sites, in the structure's order.", "In our tests on oxides, the gap in r²SCAN with a U missed measured ones by 0.5 eV on average, and was about as often too wide as too narrow."], "caution": "Some of these results are doubtful; see the notes after them.", "values": {"magnetic_order": "antiferromagnetic", "kind_of_order_is_decided_in_this_method": true, "net_moment_μB_per_formula_unit": 0.0, "site_moments_μB": {"Fe": [4.0, -4.0], "O1": [0.33, -0.33], "O2": [0.21, -0.21]}, "list_of_orders": [{"order": "the ground state's order (spins opposed in none of the Fe–Fe pairs at 2.95 Å and half at 5.11 Å)", "energy_meV_per_magnetic_atom": -2.7}, {"order": "parallel spins", "energy_meV_per_magnetic_atom": 0}, {"order": "spins opposed in 1/3 of the Fe–Fe pairs at 2.95 Å and half at 5.11 Å", "energy_meV_per_magnetic_atom": 1.6}, {"order": "spins opposed in 2/3 of the Fe–Fe pairs at 2.95 Å and 1/3 at 5.11 Å", "energy_meV_per_magnetic_atom": 10.6}]}, "structure": {"cell": {"a": 5.891, "c": 14.477}, "sites": [["Li", "3a", 0, 0, 0], ["Li", "9e", 0.5, 0, 0], ["Fe", "9d", 0.5, 0, 0.5], ["Ga", "3b", 0, 0, 0.5], ["O", "6c", 0, 0, 0.2437], ["O", "18h", 0.1643, 0.8357, 0.576]], "relaxed_in": "r²SCAN+U (U = 2.5 eV on Fe)", "starting_structure": "a calculated one, made by putting other elements into a structure from the Materials Project or the Crystallography Open Database and relaxing it with the learned potential PET-OMat"}, "ground_state": {"method": "r²SCAN+U", "program": "dft", "energy_above_hull_meV_per_atom": 35}, "notes_on_the_results": {"notes": ["By their coarse meshes of k-points, the list's energies can be several meV off.", "Spins are parallel out to 2.95 Å, and opposed in half of the Fe–Fe pairs at 5.11 Å and in half at 5.90 Å. The spins form alternating (001) layers, 4.8 Å apart.", "This is the lowest state found from eight collinear starts. The list's distances and energies, per Fe, are from rougher runs with fewer k-points, on the structure relaxed from parallel spins. With the full k-points, and relaxed only where that promised a gain, this state lies 2.7 meV per Fe below parallel spins. Relaxing this order promised next to no gain, so its structure is the one to which the parallel start relaxed. The list leaves out further states, from +11.4 up."]}}